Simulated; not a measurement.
{"formula": "BaZr0.5Si0.5(PO4)2", "space_group": "C2/m", "property": "random alloy", "of": {"alloy": "BaZr1-xSix(PO4)2", "x": 0.5}, "method": {"name": "r²SCAN on a special quasirandom cell of 120 atoms, at 0 K and without the entropy of mixing; the gap is HSE06's without spin–orbit coupling, self-consistent on one k-point, plus what a dense mesh adds in the end members, and with degenerate band edges averaged", "program": "The DFT code, and icet 4.0 for the arrangement"}, "notes": ["In our tests two codes' mixing energies differed by up to 1.3 meV per atom, which here would be 0.06 eV in the interaction parameter.", "The cell has only 10 shared sites, so it is a rough stand-in for a random alloy.", "The distances are means over each shared site's 6 nearest atoms.", "Coordinates of k are in the reciprocal axes of the conventional cell."], "caution": "Some of these results are doubtful; see the notes after them.", "structure": {"cell": {"a": 8.249, "b": 5.139, "c": 7.813, "beta": 93.75}, "sites": [["Ba", "2a", 0, 0, 0], [{"Zr": 0.5, "Si": 0.5}, "2c", 0, 0, 0.5], ["P", "4i", 0.3637, 0, 0.7031], ["O", "4i", 0.2234, 0, 0.5674], ["O", "4i", 0.3139, 0, 0.8847], ["O", "8j", 0.0306, 0.2573, 0.3235]], "relaxed_in": "r²SCAN", "starting_structure": "one between the relaxed BaZr(PO4)2 and BaSi(PO4)2, both begun in the structure of BaZr(PO4)2, which is a calculated one from the Materials Project"}, "values": {"band_gap_eV": 6.23, "band_gap_with_spin_orbit_eV": 6.23, "gap_type": null, "bowing_at_this_x_eV": null, "end_members_gaps_in_this_structure_eV": {"BaZr(PO4)2": 6.17, "BaSi(PO4)2": 7.4}, "mixing_energy_meV_per_atom": 18.0, "interaction_parameter_eV_per_shared_site": 0.863, "formation_energy_eV_per_atom": -2.937, "density_g_per_cm3": 3.89, "volume_Å3_per_atom": 13.77, "volume_above_vegards_law_percent": 0.3, "mean_nearest_neighbour_distances_Å": {"Zr–O": 2.07, "Si–O": 1.78}}, "ground_state": {"method": "r²SCAN", "program": "dft", "energy_above_hull_meV_per_atom": 18}, "notes_on_the_results": {"notes": ["The conduction bottom has only 36% of its weight at zone-boundary point k = (1, 0, 0), unlike an end member's, so the gap counts as neither direct nor indirect. It may be narrower in a larger cell.", "The bowing has no value, since a band edge is unlike the end members'. Taken as they stand, the gaps would give 3.51 eV.", "That figure is of the gap from zone-boundary point k = (0, 0, 0.5) to zone-boundary point k = (1, 0, 0), which is 6.20 eV in BaZr(PO4)2 and 8.02 in BaSi(PO4)2.", "The structure is the supercell's average, in BaZr(PO4)2's symmetry, and the atoms lie up to 0.54 Å from its sites. A learned potential took the relaxation's first steps, and DFT finished it.", "The formation energy is relative to bcc Ba, ω-Zr (lower in r²SCAN than its usual form), diamond Si, black P (measured enthalpies usually start from red P or else from white P, which lies higher) and O₂ molecules."], "on_the_method": {"known_error": "In our tests on 19 crystals other than halides to which it gave over 6 eV, HSE06 missed the measured gap, mostly an edge of absorption, by 0.65 eV on average, and was usually too narrow."}}, "run_times": {"this_property": ["r²SCAN single point, 2 runs (12 atoms): 17 s (48 k-points, spin-polarised) and 25 s (240 k-points) on 4 vCPUs (AMD EPYC).", "r²SCAN relaxation (12 atoms, 48 k-points, 6 steps): 15 s on 4 vCPUs (AMD EPYC).", "r²SCAN single point with band energies (12 atoms, 48 k-points, bands at 106 k-points): 8 s on 16 vCPUs (AMD EPYC).", "r²SCAN single point with band energies, 2 runs (12 atoms, 48 k-points): 11 s (bands at 11 k-points) and 13 s (bands at 32 k-points) on 4 vCPUs (AMD EPYC).", "The learned potential PET-MAD, first guess at the structure, which DFT may not use (12 atoms): 9 s on 4 vCPUs (AMD EPYC).", "r²SCAN single point, 5 runs (12 atoms): from 5 s (80 k-points) to 8 s (256 k-points) on 4 vCPUs (AMD EPYC), summing to 30 s.", "r²SCAN relaxation, 2 runs (12 atoms): 5 s (64 k-points, 5 steps) and 6 s (48 k-points, 7 steps) on 4 vCPUs (AMD EPYC).", "r²SCAN relaxation (120 atoms, 2×2×2 k-mesh, 5 steps): 97 s on 16 vCPUs (Intel Xeon).", "r²SCAN single point with band energies, 2 runs: 8 s (12 atoms, 64 k-points, bands at 125 k-points) and 33 s (120 atoms, 1 k-point, bands at 5 k-points) on 16 vCPUs (Intel Xeon).", "r²SCAN single point with band energies, 3 runs (12 atoms): from 3 s (10 k-points, bands at 5 k-points) to 5 s (64 k-points, bands at 20 k-points) on 4 vCPUs (AMD EPYC), summing to 11 s.", "The learned potential PET-MAD, relaxations of the shaken end members, with the choice of their supercell (120 atoms): 82 s on 4 vCPUs (AMD EPYC).", "HSE06 single point with band energies, 4 runs (12 atoms, bands at 5 k-points): from 6 s (30 k-points) to 25 s (10 k-points) on 16 vCPUs, summing to 60 s.", "icet and the learned potential PET-MAD, search for a special quasirandom structure, and its relaxation to start DFT from (120 atoms): 91 s on 4 vCPUs (AMD EPYC).", "r²SCAN+SOC single point with band energies, 2 runs (12 atoms, 10 k-points, bands at 5 k-points): 6 to 7 s each on 4 vCPUs (AMD EPYC).", "HSE06 single point with unfolded bands (120 atoms, 1 k-point, bands at 5 k-points): 33 min on 16 vCPUs (Intel Xeon).", "Together these used 10 vCPU-hours.", "Its runs, timed or not, include those on its pure end members."]}}